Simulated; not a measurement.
{"formula": "Zr2Ni2In", "space_group": "Cmmm", "property": "orbital make-up of the electronic states", "method": {"name": "r²SCAN, with Löwdin's projections of the states", "program": "our DFT code", "known_error": "In our tests on 61 crystals, our DFT code and VASP agreed within 0.05 eV on a centre and 1 point on a share nine times in ten, but another choice of orbitals often changes a share by 10 to 60% of itself, and typically moves a centre by 0.1 eV, or by 0.3 for an early metal's d and 0.7 for a metal's p."}, "notes": ["Our DFT code projects the states on free atoms' orbitals, made orthogonal by Löwdin's method, and our own script averages over energy, so counts and shares are approximate.", "A shell's centre is the mean energy of the middle 80% of its filled states, over all its element's atoms, and its marks are the means around their 10% and 90% points. Its count includes its share of the bonds, so a formally empty shell has one too.", "Energies are from the Fermi level, and states are counted down to −12 eV, or −17 for Zr 4d, In 5s and In 5p. A shell may have gaps between its marks, so its centre is a mean and needn't be a level. Weight in a distant band can pull a mark far out, and the centre too.", "Densities of states are of both spins, and are converged to about 5%, except beside narrow peaks and in dips. Those at the Fermi level are averaged over about 0.1 eV, so beside a steep edge they take in its tail.", "The rest of the states lies in shells that aren't named, such as most elements' outer s, or in no orbital, as between the atoms. Most metals' empty p shells aren't projected on, so their neighbours' counts and shares take in part of that weight.", "These states are calculated without spin–orbit coupling, which would split In 5p."], "caution": "The crystal's structure or ground state is in some doubt; see the notes after the results.", "values": {"filled_shells": {"Zr 4d": {"electrons_per_atom": 3.1, "centre_eV": -2.29, "lower_mark_eV": -4.6, "upper_mark_eV": -0.3}, "Ni 3d": {"electrons_per_atom": 8.8, "centre_eV": -2.35, "lower_mark_eV": -3.5, "upper_mark_eV": -1.2}, "In 5s": {"electrons_per_atom": 1.2, "centre_eV": -6.02, "lower_mark_eV": -7.9, "upper_mark_eV": -2.6}, "In 5p": {"electrons_per_atom": 2.4, "centre_eV": -2.57, "lower_mark_eV": -5.8, "upper_mark_eV": -0.6}}, "states_at_the_fermi_level_per_eV_per_atom": 0.63, "mean_states_per_eV_per_atom_in_ranges_from_the_fermi_level": {"−1.5 to 0 eV": 0.87, "−0.3 to 0 eV": 0.67, "0 to 0.3 eV": 0.63, "0 to 1.5 eV": 0.66}, "shares_at_the_fermi_level_percent": {"Zr 4d": 53, "Ni 3d": 21, "In 5p": 12, "In 5s": 1, "the rest": 13}, "states_at_the_fermi_level_per_eV_per_atom_of_its_element": {"Zr 4d": 0.84, "Ni 3d": 0.33, "In 5s": 0.041, "In 5p": 0.37}}, "structure": {"cell": {"a": 3.926, "b": 13.517, "c": 3.322}, "sites": [["Zr", "4i", 0, 0.1444, 0], ["Ni", "4j", 0, 0.305, 0.5], ["In", "2c", 0.5, 0, 0.5]], "relaxed_in": "r²SCAN", "starting_structure": "a calculated one from the Alexandria database"}, "ground_state": {"method": "r²SCAN", "program": "our DFT code", "energy_above_hull_meV_per_atom": 33, "magnetic_order": "none"}, "notes_on_the_results": {"notes": ["Within 1.5 eV of the Fermi level the density of states, per eV and atom and averaged over about 0.1 eV, is highest (1.27) at −1.25 eV. Within 1.5 eV of the Fermi level it is lowest (0.46) at +1.30 eV.", "The remaining notes are on the crystal's structure and ground state.", "The crystal lies 33 meV per atom above another structure of this formula, one from the Materials Project in space group P4/mbm."]}, "run_times": {"this_property": ["Our DFT code, r²SCAN single point with density of states (5 atoms, 1,100 k-points, 5,780-point k-mesh for the density of states): 29 s on 16 vCPUs (Intel Xeon)."]}}